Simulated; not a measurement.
{"title": "A matched pair for the selective deposition of HfO₂: Hf(OiPr)₄, with AcOH as the inhibitor, on W(110) and on Si₃N₄", "precursor": "Hf(OiPr)₄ [tetraisopropoxohafnium]", "inhibitor": "AcOH [acetic acid]", "co-reactant": "H₂O [water]", "series": ["Selective deposition: each precursor, after AcOH [acetic acid], on two surfaces. The first is bare W(110), and the second is amorphous Si₃N₄ with 4.3 NH₂ and 4.3 NH per nm²", "Selective deposition: Hf(OiPr)₄ [tetraisopropoxohafnium], after each inhibitor, on two surfaces. The first is bare W(110), and the second is amorphous Si₃N₄ with 4.3 NH₂ and 4.3 NH per nm²"], "method": "Plane-wave PAW DFT, on periodic slabs. Learned potentials quenched any glass and proposed the poses and paths, and r²SCAN+rVV10 refined the lowest, so it gives the structures, bond lengths and charges. The other functionals' energies are single points on those structures, with hybrids only where the slab has a gap. A lower pose or path may exist, and only a few sorts of first reaction were searched. On a layer those were up to three sorts at what is left of the surface, and one attack on the inhibitor.", "known_errors": "Such calculations failed our test of whether they predict a measured selectivity. A kinetic rule, which we fixed beforehand, turned their energies into a call of growth on one surface, on the other, or with no selectivity. It was right for 22 of 50 published cases (44%), where always saying “no selectivity” is right for 25. Of the 25 selective cases it got 6 and had 3 backwards, and it called 9 of the other 25 selective. Where all the functionals agreed it was right for 19 of 38. On 24 further cases it got 11, as does that same guess. This tests the slabs, the energies and that rule together, and says nothing of any one energy's accuracy. The simpler comparisons of rates that are given here weren't tested themselves, and neither they nor the methods' agreement should be read as a forecast of whether or where a film grows. Each surface is one small, ideal patch, which is taken to stay as it is. A rate is that of the most reactive site that was found, however scarce, so a face with few such sites can seem as reactive as one with many. Steps, grain boundaries, dirt, later reactions, the precursor's decomposition in the gas and the growth of nuclei are left out, so a ratio of first steps' rates isn't a film's selectivity. This method's transition states missed our check against measurements: r²SCAN+rVV10 put 18 of 19, mostly of small molecules on silicon and metals, lower against the gas than experiments do, and was off by 0.38 eV on average (76% of their mean size, or 3.7 decades in a rate at 250 °C), and rev-vdW-DF2 by 0.30 eV (59%). A second check judged r²SCAN+rVV10's mean errors by pass marks that we fixed beforehand. Its measurements are mostly of small molecules, and its desorptions mostly of weakly bound ones, near 200 K. The 55 free-energy barriers to desorption from metals were 22% off, mostly too high, which passes, but is no better than guessing one value for all (rev-vdW-DF2 was 30% off, mostly too low, and misses). Without Au and Ag r²SCAN+rVV10's error is 32%, which would miss. The 31 on bare oxides and graphite were 18% off, which passes (rev-vdW-DF2 was 29% off, and misses). The 20 prefactors of desorption were 1.5 decades off, mostly too high, which only just passes, but is no better than guessing one value for all. The 16 free-energy barriers to a first reaction on metals were 26% off, mostly too low, which misses (rev-vdW-DF2 was 26% off, mostly too low, and misses). The 14 free-energy barriers to a layer's decomposition on metals were 51% off, mostly too high, which misses, and is no better than guessing one value for all (rev-vdW-DF2 was 50% off, and misses). The worst was four times too high, in a perfect layer that left its fragments no free site, and 3 more layers gave no value. The 10 chances that a precursor reacts at a collision were 4.2 decades off, too high in 8, which misses, and is no better than guessing one value for all (rev-vdW-DF2 was 4.0 decades off, too high in 8, and misses). About half of those references are our estimates from the dose that saturates a face, whereas the calculation is for its best site. The 12 chances that H₂ or CH₄ reacts at a collision with a metal were 1.6 decades off, too high in 12, which passes (rev-vdW-DF2 was 1.0 decades off, too high in 10, and passes). The 43 full layers' densities were 27% off, which misses. On metals the outcome was right for 42 of 43 molecules that react on heating, and 18 of 27 that leave whole, which misses. Another 5 of its slowest cases hadn't ended. No rate was checked for a precursor of Mo, Ru or Hf, on a native oxide, or for any precursor on a layer. The Si₃N₄ slab isn't in its lowest form. The values here count from the slab as it was prepared, unless they say otherwise.", "definitions": "Energies are electronic ones, in eV, with no zero-point term. A binding energy, a top and a reaction energy count from the surface and the molecule apart, and are negative where they lie lower. A reaction's top is its highest saddle, or what stands in for one, and its products may lie higher still. Its barrier is that top above the whole molecule's bound state, as it's given. No barrier was searched between that state and the gas or a path's start, so the desorption barrier is taken as the binding's size. A reaction's values are those of the site where its path was followed, and its product may lie lower at another. A table of the fastest reaction's rates takes each method's own fastest at each temperature. But on a layer each reaction's way in from the gas was followed too, and gives the top where it's the harder step. A layer's loss counts from the intact layer, with any co-reactant apart. It's that of one of the better-held molecules, so a weaker one may go sooner, and the last ones later. A method that has no value for it is given r²SCAN+rVV10's in the fates. Those and the uptakes are a freshly dosed layer's, before any co-reactant. A star marks what is bound to the surface, and ·H a molecule or ligand that has taken up a hydrogen.", "rates": {"about": "Rates are by transition-state theory, from each named method's energies on r²SCAN+rVV10's structures, with a value for each temperature. The spread is the range of the methods' logarithms. rev-vdW-DF2 and optB88-vdW are close kin, so their agreement shows little. Gases are ideal, with their translation, rigid rotation, symmetry number and spin. Calculated vibrations are r²SCAN+rVV10's harmonic ones, of the whole molecule and of the surface's light atoms that it engages. A small imaginary one counts as real, and any under 50 cm⁻¹ is raised to that. Estimated vibrations come from a rule of ours, which turns a gas's rigid motions into soft vibrations and is fitted to calculated ones, so their prefactors are only typical ones. On 919 calculated states, most of them outside that fit, it misses the free energy's thermal part by 12% on average (about 13-fold in a rate at 280 °C), and by far more with bulky ligands, so it's shifted to match a like calculated state where there is one. For a bulky precursor that is bonded or reacting on an insulator's layer, that shift instead comes from fits of ours to how tightly its structure is held, made on about 4,000 calculated states. With each face left out in turn, they miss those states' thermal part by 5% on average (about threefold in a rate at 250 °C). They're less sure in the most crowded states, and at a top that is no saddle. On a conductor's layer the same fits are used, and are less sure, since they were made on insulators. They're corrected there by half of their mean miss on the clean face, for that precursor or else for others. Every site is taken to cover 0.2 nm², to match the calculated one, to ignore its neighbours and to trap each molecule that strikes it while it's empty. Desorption follows from that by detailed balance. “At once” marks a constant over kT/h, about 10¹³ s⁻¹, where this theory fails and no spread is given. A reaction's rate is how fast an unreacted site is converted for good, if that were its only reaction. A product can fall back until its by-product leaves, or until a further step uses it up, which is assumed to take a second. Only the time that a site spends unreacted is counted, so a rate can exceed that step's. A layer's group that leaves as a molecule counts as lost only once it's in the gas. An H atom that splits off an arriving molecule on a metal is assumed not to return. The rate includes the wait for a molecule, so it can't exceed the collisions, and methods that all reach that limit may still differ on the barrier. Tunnelling, other conformers and a weakly bound molecule's free gliding are left out, so the spread isn't the whole error. These are single steps on an ideal face, and not rates of growth.", "celsius": [150, 250, 350], "pressures_Pa": {"precursor": 10, "inhibitor": 100, "co-reactant": 100}}, "surfaces": {"W(110)": {"is": "bare W(110)", "work_function_eV": {"r²SCAN+rVV10": 4.99}}, "Si₃N₄": {"is": "amorphous Si₃N₄ with 4.3 NH₂ and 4.3 NH per nm²", "note": "This is one patch of 1.2 nm² of one glass, whose sites differ from each other and from other patches'. Its top has tetrahedra that share an edge, which may be unusually reactive.", "slab's_band_edges_from_the_vacuum_eV": {"r²SCAN+rVV10": {"highest_filled": -4.53, "lowest_empty": -0.76}, "HSE06-D3(BJ)": {"highest_filled": -5.15, "lowest_empty": -0.75}}}}, "precursor_on_the_clean_surfaces": {"W(110)": {"cell": "1.48 nm², 84 atoms before the gas, 3×3 k-points and 540 eV", "whole_molecule": {"held_by": "4 bonds between its Hf and the face's W and 3 bonds between its O and the face's W", "shortest_distances_Å": {"its Hf to the face's W": 2.79, "its O to the face's W": 2.07}, "its_most_stretched_bond": "Hf–O, by 13%", "bader_charge_of_the_bound_molecule_e": -0.53, "binding_energy_eV": {"r²SCAN+rVV10": -4.01, "rev-vdW-DF2": -3.39, "optB88-vdW": -3.57, "spread": "0.62 eV (15%)"}, "vibrations": "calculated", "desorption": {"log10_prefactor_per_second_at_250_C": 23.0, "log10_rate_constant_per_second": {"r²SCAN+rVV10": [-24.8, -15.6, -9.5], "rev-vdW-DF2": [-17.4, -9.7, -4.5], "optB88-vdW": [-19.6, -11.4, -5.9], "spread": [7.4, 5.9, 5.0]}}}, "fastest_reaction_by_r²SCAN+rVV10_at_250_C": {"equation": "Hf(OiPr)₄ → C₁₂H₂₇HfO₄* + H*, by C–H scission", "sort": "scission of one of its C–H bonds", "lengths_at_its_top_Å": {"C–H, parting": 1.47}, "bader_charge_of_the_gas's_atoms_at_its_end_e": -1.52, "reaction_energy_eV": {"r²SCAN+rVV10": -4.68, "rev-vdW-DF2": -3.93, "optB88-vdW": -4.0, "spread": "0.75 eV (16%)"}, "vibrations": "calculated and estimated", "log10_prefactor_per_second_at_250_C": 12.7}, "other_reactions": [{"equation": "Hf(OiPr)₄ → Hf(OiPr)₃* + OiPr*", "doubts": ["Some of these results are doubtful; see the notes after them."], "r²SCAN+rVV10": {"reaction_energy_eV": -3.89}, "notes_on_the_results": {"doubts": ["At 250 °C its product mostly falls back.", "A path with a saddle 0.23 eV lower was passed over, for its poorer product or its other stages.", "Its reaction energy is that of a lower form of the product, to which no way was calculated."]}}]}, "Si₃N₄": {"cell": "2.33 nm², 210 atoms before the gas, 1×1 k-points and 540 eV", "whole_molecule": {"held_by": "1 bond between its O and the face's Si, 2 bonds between its Hf and the face's N and 1 hydrogen bond between its O and the face's H", "shortest_distances_Å": {"its O to the face's Si": 1.83, "its Hf to the face's N": 2.28, "its O to the face's H": 2.21}, "its_most_stretched_bond": "Hf–O, by 18%", "bader_charge_of_the_bound_molecule_e": -0.16, "binding_energy_eV": {"r²SCAN+rVV10": -2.09, "rev-vdW-DF2": -1.73, "optB88-vdW": -2.18, "HSE06-D3(BJ)": -2.15, "ωB97M-V": -2.31, "spread": "0.58 eV (28%)"}, "vibrations": "calculated", "desorption": {"log10_prefactor_per_second_at_250_C": 23.4, "log10_rate_constant_per_second": {"r²SCAN+rVV10": [-0.1, 4.4, 7.4], "rev-vdW-DF2": [4.2, 7.9, 10.4], "optB88-vdW": [-1.2, 3.6, 6.7], "HSE06-D3(BJ)": [-0.8, 3.9, 7.0], "ωB97M-V": [-2.8, 2.3, 5.7], "spread": [7.0, 5.6, 4.7]}}}, "fastest_reaction_by_r²SCAN+rVV10_at_250_C": {"equation": "N–H* + Hf(OiPr)₄ → N–Hf(OiPr)₃* + iPrOH", "sort": "exchange of its OiPr with the face's N–H", "lengths_at_its_top_Å": {"N–H, parting": 1.36, "H–O, forming": 1.16, "Hf–N, forming": 2.28}, "reaction_energy_with_the_by_product_in_the_gas_eV": {"r²SCAN+rVV10": -0.59, "rev-vdW-DF2": -0.42, "optB88-vdW": -0.68, "HSE06-D3(BJ)": -0.76, "ωB97M-V": -0.69, "spread": "0.34 eV (58%)"}, "desorption_barrier_of_the_by_product_eV": {"r²SCAN+rVV10": 0.69, "rev-vdW-DF2": 0.52, "optB88-vdW": 0.68, "HSE06-D3(BJ)": 0.57, "ωB97M-V": 0.71, "spread": "0.19 eV (28%)"}, "vibrations": "calculated", "log10_prefactor_per_second_at_250_C": 13.4}}}, "inhibitor_on_the_clean_surfaces": {"W(110)": {"doubts": ["Some of these results are doubtful; see the notes after them."], "whole_molecule": {"held_by": "1 bond between its C and the face's W and 3 bonds between its O and the face's W", "shortest_distances_Å": {"its C to the face's W": 2.2, "its O to the face's W": 2.11}, "its_most_stretched_bond": "C–O, by 21%", "bader_charge_of_the_bound_molecule_e": -1.06, "binding_energy_eV": {"r²SCAN+rVV10": -2.12, "rev-vdW-DF2": -1.82, "optB88-vdW": -1.83, "spread": "0.30 eV (14%)"}, "vibrations": "calculated", "desorption": {"log10_prefactor_per_second_at_250_C": 18.9, "log10_rate_constant_per_second": {"r²SCAN+rVV10": [-5.9, -1.2, 2.0], "rev-vdW-DF2": [-2.4, 1.7, 4.5], "optB88-vdW": [-2.5, 1.6, 4.4], "spread": [3.5, 2.9, 2.5]}}}, "fastest_reaction_by_r²SCAN+rVV10_at_250_C": {"equation": "AcOH → OAc* + H*, by O–H scission", "sort": "scission of its O–H bond", "lengths_at_its_top_Å": {"O–H, parting": 1.28}, "bader_charge_of_the_gas's_atoms_at_its_end_e": -1.18, "vibrations": "calculated and estimated", "log10_prefactor_per_second_at_250_C": 15.1}, "other_reactions": [{"equation": "AcOH → C₂H₃O₂* + H*, by C–H scission", "doubts": ["Some of these results are doubtful; see the notes after them."], "notes_on_the_results": {"doubts": ["Its reaction energy is that of a lower form of the product, to which no way was calculated."]}}], "notes_on_the_results": {"doubts": ["The bound molecule has a bond far longer than in the gas (C–O, by 21%), so it's only loosely called whole."]}}, "Si₃N₄": {"cell": "1.16 nm², 105 atoms before the gas, 1×1 k-points and 540 eV", "whole_molecule": {"held_by": "1 hydrogen bond between its H and the face's N and 2 hydrogen bonds between its O and the face's H", "shortest_distances_Å": {"its H to the face's N": 1.56, "its O to the face's H": 1.89}, "its_most_stretched_bond": "O–H, by 8%", "bader_charge_of_the_bound_molecule_e": -0.1, "binding_energy_eV": {"r²SCAN+rVV10": -1.02, "rev-vdW-DF2": -0.93, "optB88-vdW": -1.04, "HSE06-D3(BJ)": -1.05, "ωB97M-V": -0.95, "spread": "0.12 eV (12%)"}, "vibrations": "calculated", "desorption": {"log10_prefactor_per_second_at_250_C": 18.2, "log10_rate_constant_per_second": {"r²SCAN+rVV10": [6.9, 9.0, 10.5], "rev-vdW-DF2": [7.9, 9.9, 11.2], "optB88-vdW": [6.6, 8.9, 10.3], "HSE06-D3(BJ)": [6.5, 8.8, 10.3], "ωB97M-V": [7.8, 9.8, 11.1], "spread": [1.4, 1.1, 0.9]}}}, "fastest_reaction_by_r²SCAN+rVV10_at_250_C": {"equation": "NH₂* + AcOH → OAc* + NH₃", "doubts": ["Some of these results are doubtful; see the notes after them."], "sort": "condensation of its O–H with the face's N–H group", "lengths_at_its_top_Å": {"O–H, parting": 1.55, "H–N, forming": 1.07, "Si–O, forming": 2.17}, "reaction_energy_with_the_by_product_in_the_gas_eV": {"r²SCAN+rVV10": -0.68, "rev-vdW-DF2": -0.58, "optB88-vdW": -0.68, "HSE06-D3(BJ)": -0.63, "ωB97M-V": -0.69, "spread": "0.11 eV (16%)"}, "desorption_barrier_of_the_by_product_eV": {"r²SCAN+rVV10": 0.33, "rev-vdW-DF2": 0.28, "optB88-vdW": 0.34, "HSE06-D3(BJ)": 0.29, "ωB97M-V": 0.34, "spread": "0.06 eV (18%)"}, "vibrations": "calculated and estimated", "log10_prefactor_per_second_at_250_C": 13.3, "notes_on_the_results": {"doubts": ["Its top has no imaginary vibration among the atoms that were moved, so it's very flat, or needs more of the face to move."]}}, "other_reactions": [{"equation": "AcOH → OAc* + H*, by O–H scission, opening one of the face's Si–N bonds", "notes_on_the_results": {"doubts": ["At 250 °C its product mostly falls back."]}}]}}, "inhibitor_layers": {"W(110)": {"molecules_in_the_cell": 11, "molecules_per_nm2": 7.4, "height_Å": 4.7, "bonds_to_the_face": {"O–W": {"for_each_molecule": 1.9, "mean_Å": 2.08}}, "share_of_the_face_hidden_from_above": 0.98, "widest_opening_from_above_Å": 0.5, "widest_opening_with_one_missing_Å": 0.9, "energy_of_adding_the_first_eV": {"r²SCAN+rVV10": -2.27, "rev-vdW-DF2": -2.1, "optB88-vdW": -2.2, "spread": "0.17 eV (7%)"}, "loss_by_heat": {"equation": "C₂H₃O₂* → C₂H₃O* + O*", "doubts": ["An acid's layer on a metal may also decompose by C–H scission, which wasn't searched, and so may go far sooner than this.", "Some of these results are doubtful; see the notes after them."], "reaction_energy_eV": {"r²SCAN+rVV10": 2.0, "rev-vdW-DF2": 1.94, "optB88-vdW": 1.96, "spread": "0.06 eV (3%)"}, "vibrations": "calculated and estimated", "log10_rate_of_crossing_its_top_per_molecule_per_second": {"r²SCAN+rVV10": [-12.4, -7.5, -4.1], "rev-vdW-DF2": [-11.5, -6.8, -3.5], "optB88-vdW": [-12.0, -7.2, -3.9], "spread": [0.9, 0.7, 0.6]}, "notes_on_the_results": {"doubts": ["By r²SCAN+rVV10 at 250 °C its product mostly falls back, so its rate of crossing is an upper limit on its decomposing by this path.", "In C₂H₃O₂* → C₂H₃O* + O* nothing was followed to the gas. Its products lie where the path ended, which may be far above their lowest places. So the molecule may decompose nearly as fast as it crosses that top.", "The layer is crowded, in that its weakest molecule gains 1.5 eV less than a lone one in r²SCAN+rVV10. Any one molecule's loss can relieve that, so a fast loss may only thin the layer."]}}, "loss_by_H₂O": {"equation": "C₂H₃O₂* + H₂O → AcOH + OH*", "doubts": ["Some of these results are doubtful; see the notes after them."], "reaction_energy_with_the_by_product_in_the_gas_eV": {"r²SCAN+rVV10": 1.15, "optB88-vdW": 1.14}, "the_same_with_the_product_settled_to_a_lower_form_which_the_rates_do_not_use_eV": {"r²SCAN+rVV10": 0.74, "rev-vdW-DF2": 0.55, "optB88-vdW": 0.64, "spread": "0.19 eV (26%)"}, "vibrations": "calculated", "log10_rate_per_molecule_per_second": {"r²SCAN+rVV10": [-23.5, -18.8, -15.6], "rev-vdW-DF2": [-25.2, -20.2, -16.8], "optB88-vdW": [-25.2, -20.1, -16.7], "spread": [1.7, 1.4, 1.2]}, "notes_on_the_results": {"doubts": ["Its saddle is DFT's version of a proposed path's top, and wasn't joined to the reactants and the product, so a higher one may lie on the way.", "The layer is crowded, in that its weakest molecule gains 1.5 eV less than a lone one in r²SCAN+rVV10. Any one molecule's loss can relieve that, so a fast loss may only thin the layer."]}}}, "Si₃N₄": {"form": "a layer of C₂H₃O₂ from AcOH, held by O–Si bonds, in place of some of the face's NH₂ (AcOH + NH₂* → C₂H₃O₂* + NH₃)", "molecules_in_the_cell": 5, "molecules_per_nm2": 4.3, "height_Å": 2.9, "bonds_to_the_face": {"O–Si": {"for_each_molecule": 1.0, "mean_Å": 1.67}}, "hydrogen_bonds": {"the face's N–H to its O": {"for_each_molecule": 0.6, "mean_Å": 2.16}}, "share_of_the_face_hidden_from_above": 0.73, "widest_opening_from_above_Å": 3.4, "widest_opening_with_one_missing_Å": 3.4, "face's_protons_left_in_the_cell": {"N–H": 5}, "energy_of_adding_the_first_eV": {"r²SCAN+rVV10": -0.74, "rev-vdW-DF2": -0.68, "optB88-vdW": -0.79, "HSE06-D3(BJ)": -0.7, "ωB97M-V": -0.77, "spread": "0.11 eV (15%)"}, "loss_by_heat": {"equation": "C₂H₃O₂* + H* → AcOH", "doubts": ["Some of these results are doubtful; see the notes after them."], "note": "In r²SCAN+rVV10 its top is crossed far faster than this, and the rate is set by the escape of what leaves.", "reaction_energy_with_the_by_product_adsorbed_eV": {"r²SCAN+rVV10": 1.95, "rev-vdW-DF2": 1.85, "optB88-vdW": 1.94, "HSE06-D3(BJ)": 1.97, "ωB97M-V": 2.05, "spread": "0.20 eV (10%)"}, "reaction_energy_with_the_by_product_in_the_gas_eV": {"r²SCAN+rVV10": 4.13, "rev-vdW-DF2": 3.84, "optB88-vdW": 4.05, "HSE06-D3(BJ)": 4.16, "ωB97M-V": 4.24, "spread": "0.40 eV (10%)"}, "vibrations": "calculated", "log10_rate_per_molecule_per_second": {"r²SCAN+rVV10": [-30.1, -20.9, -14.6], "rev-vdW-DF2": [-26.7, -18.1, -12.3], "optB88-vdW": [-29.2, -20.1, -14.0], "HSE06-D3(BJ)": [-30.4, -21.1, -14.9], "ωB97M-V": [-31.4, -21.9, -15.5], "spread": [4.7, 3.8, 3.2]}, "notes_on_the_results": {"doubts": ["One of its bonds parts where no saddle was located, so its saddle is that of another stage.", "Its saddle is very loose, or another motion's.", "The layer is crowded, in that its weakest molecule gains 0.3 eV less than a lone one in r²SCAN+rVV10. Any one molecule's loss can relieve that, so a fast loss may only thin the layer."]}}, "loss_by_H₂O": {"equation": "C₂H₃O₂* + H₂O → AcOH + OH*", "doubts": ["Some of these results are doubtful; see the notes after them."], "reaction_energy_with_the_by_product_in_the_gas_eV": {"r²SCAN+rVV10": -0.06, "rev-vdW-DF2": -0.08, "optB88-vdW": 0.02, "HSE06-D3(BJ)": -0.05, "ωB97M-V": 0.03, "spread": "0.11 eV"}, "vibrations": "calculated", "log10_rate_per_molecule_per_second": {"r²SCAN+rVV10": [-3.3, -2.5, -2.0], "rev-vdW-DF2": [-3.9, -3.0, -2.4], "optB88-vdW": [-3.5, -2.7, -2.1], "HSE06-D3(BJ)": [-5.0, -3.9, -3.1], "ωB97M-V": [-4.0, -3.1, -2.5], "spread": [1.7, 1.4, 1.1]}, "notes_on_the_results": {"doubts": ["One of its bonds parts where no saddle was located, so its saddle is that of another stage.", "The layer is crowded, in that its weakest molecule gains 0.3 eV less than a lone one in r²SCAN+rVV10. Any one molecule's loss can relieve that, so a fast loss may only thin the layer."]}}}}, "precursor_on_a_full_layer": {"W(110)": {"cell": "1.48 nm², with 161 atoms in the slab and its layer, 2×2 k-points and a cutoff of 540 eV", "whole_molecule": {"held_by": "no bond or hydrogen bond, going by distances", "shortest_distances_Å": {"its H to an inhibitor's H": 2.01}, "height_of_its_Hf_above_the_undisturbed_layer's_highest_heavy_atom_Å": 3.5, "bader_charge_of_the_bound_molecule_e": 0.0, "binding_energy_eV": {"r²SCAN+rVV10": -0.9, "rev-vdW-DF2": -0.75, "optB88-vdW": -1.16, "spread": "0.41 eV (46%)"}, "vibrations": "estimated", "desorption": {"log10_prefactor_per_second_at_250_C": 19.9, "log10_rate_constant_per_second": {"r²SCAN+rVV10": [10.4, 12.3, "at once"], "rev-vdW-DF2": [12.2, "at once", "at once"], "optB88-vdW": [7.4, 9.8, 11.4], "spread": [4.8, null, null]}}}}, "Si₃N₄": {"cell": "1.16 nm², with 125 atoms in the slab and its layer, 1×1 k-points and a cutoff of 540 eV", "doubts": ["Some of these results are doubtful; see the notes after them."], "whole_molecule": {"held_by": "bonding of its Hf to an inhibitor's O", "shortest_distances_Å": {"its Hf to an inhibitor's O": 2.39}, "height_of_its_Hf_above_the_undisturbed_layer's_highest_heavy_atom_Å": 1.4, "bader_charge_of_the_bound_molecule_e": 0.0, "binding_energy_eV": {"rev-vdW-DF2": -0.85, "optB88-vdW": -1.38, "HSE06-D3(BJ)": -0.95, "ωB97M-V": -1.29}, "vibrations": "estimated", "desorption": {"log10_prefactor_per_second_at_250_C": 21.3, "log10_rate_constant_per_second": {"r²SCAN+rVV10": [9.2, 11.5, 13.1], "rev-vdW-DF2": [12.5, "at once", "at once"], "optB88-vdW": [6.2, 9.1, 11.0], "HSE06-D3(BJ)": [11.3, "at once", "at once"], "ωB97M-V": [7.3, 10.0, 11.8], "spread": [6.3, null, null]}}}, "fastest_reaction_by_r²SCAN+rVV10_at_250_C": {"equation": "N–H* + Hf(OiPr)₄ → N–Hf(OiPr)₃* + iPrOH", "sort": "exchange of its OiPr with the face's N–H", "lengths_at_its_top_Å": {"N–H, parting": 1.32, "H–O, forming": 1.2, "Hf–N, forming": 2.48}, "reaction_energy_with_the_by_product_in_the_gas_eV": {"r²SCAN+rVV10": 0.16, "rev-vdW-DF2": 0.43, "optB88-vdW": 0.0, "HSE06-D3(BJ)": 0.2, "ωB97M-V": 0.0, "spread": "0.43 eV (269%)"}, "desorption_barrier_of_the_by_product_eV": "The products lie under 0.1 eV higher apart than where the path ended, which may be a strained state.", "vibrations": "calculated and estimated", "log10_prefactor_per_second_at_250_C": 10.8}, "other_reactions": [{"equation": "[C₂H₃O₂]* + Hf(OiPr)₄ → OiPr* + [C₂H₃O₂]Hf(OiPr)₃, where the inhibitor's group is in square brackets", "doubts": ["Some of these results are doubtful; see the notes after them."], "r²SCAN+rVV10": {"reaction_energy_with_the_by_product_in_the_gas_eV": -0.53}, "notes_on_the_results": {"doubts": ["The surface without what leaves was built afresh from the undisturbed layer, which gave a lower form than the search's own. No path to that form was searched."]}}], "notes_on_the_results": {"doubts": ["The bound precursor comes within 2.7 Å of its periodic image, so its energy includes that contact."]}}}, "precursor_on_a_layer_with_one_molecule_missing": {"W(110)": {"cell": "1.48 nm², with 154 atoms in the slab and its layer, 2×2 k-points and a cutoff of 540 eV", "whole_molecule": {"held_by": "no bond or hydrogen bond, going by distances", "shortest_distances_Å": {"its H to an inhibitor's H": 2.03}, "height_of_its_Hf_above_the_undisturbed_layer's_highest_heavy_atom_Å": 3.8, "bader_charge_of_the_bound_molecule_e": 0.0, "binding_energy_eV": {"r²SCAN+rVV10": -0.76, "rev-vdW-DF2": -0.64, "optB88-vdW": -1.02, "spread": "0.38 eV (50%)"}, "vibrations": "estimated", "desorption": {"log10_rate_constant_per_second": {"r²SCAN+rVV10": [12.1, "at once", "at once"], "rev-vdW-DF2": ["at once", "at once", "at once"], "optB88-vdW": [9.0, 11.1, 12.5]}}}, "fastest_reaction_by_r²SCAN+rVV10_at_250_C": {"equation": "Hf(OiPr)₄ → C₁₂H₂₇HfO₄* + H*, by C–H scission", "doubts": ["Some of these results are doubtful; see the notes after them."], "sort": "scission of one of its C–H bonds", "lengths_at_its_top_Å": {"C–H, parting": 1.72}, "reaction_energy_eV": {"r²SCAN+rVV10": 1.31, "rev-vdW-DF2": 1.77, "optB88-vdW": 1.41, "spread": "0.46 eV (35%)"}, "vibrations": "estimated", "log10_prefactor_per_second_at_250_C": 10.1, "notes_on_the_results": {"doubts": ["By r²SCAN+rVV10 at 250 °C its H could return within a second, so its rate holds only if that H is carried off."]}}, "other_reactions": [{"equation": "Hf(OiPr)₄ → Hf(OiPr)₃* + OiPr*", "doubts": ["Its way in between the inhibitors wasn't followed all the way from the gas, and may have a higher point.", "Some of these results are doubtful; see the notes after them."], "r²SCAN+rVV10": {"reaction_energy_eV": 1.39}, "notes_on_the_results": {"doubts": ["The search moved inhibitors by up to 2.7 Å across the face, and the energies include that. No barrier to those moves was calculated, so the layer may block more than this shows."]}}]}, "Si₃N₄": {"cell": "1.16 nm², with 121 atoms in the slab and its layer, 1×1 k-points and a cutoff of 540 eV", "doubts": ["Some of these results are doubtful; see the notes after them."], "whole_molecule": {"held_by": "bonding of its Hf to an inhibitor's O", "shortest_distances_Å": {"its Hf to an inhibitor's O": 2.33}, "height_of_its_Hf_above_the_undisturbed_layer's_highest_heavy_atom_Å": 0.8, "bader_charge_of_the_bound_molecule_e": 0.0, "binding_energy_eV": {"r²SCAN+rVV10": -1.4, "rev-vdW-DF2": -1.12, "optB88-vdW": -1.66, "HSE06-D3(BJ)": -1.29, "ωB97M-V": -1.51, "spread": "0.54 eV (39%)"}, "vibrations": "estimated", "desorption": {"log10_prefactor_per_second_at_250_C": 21.9, "log10_rate_constant_per_second": {"r²SCAN+rVV10": [6.6, 9.6, 11.5], "rev-vdW-DF2": [9.9, 12.2, "at once"], "optB88-vdW": [3.5, 7.1, 9.4], "HSE06-D3(BJ)": [7.9, 10.6, 12.4], "ωB97M-V": [5.2, 8.4, 10.6], "spread": [6.4, 5.1, null]}}}, "fastest_reaction_by_r²SCAN+rVV10_at_250_C": {"equation": "N–H* + Hf(OiPr)₄ → N–Hf(OiPr)₃* + iPrOH", "sort": "exchange of its OiPr with the face's N–H", "lengths_at_its_top_Å": {"N–H, parting": 1.42, "H–O, forming": 1.14, "Hf–N, forming": 2.58}, "reaction_energy_with_the_by_product_in_the_gas_eV": {"r²SCAN+rVV10": -0.54, "rev-vdW-DF2": -0.25, "optB88-vdW": -0.65, "HSE06-D3(BJ)": -0.48, "ωB97M-V": -0.7, "spread": "0.45 eV (83%)"}, "vibrations": "calculated and estimated", "log10_prefactor_per_second_at_250_C": 11.7}, "notes_on_the_results": {"doubts": ["The bound precursor comes within 2.3 Å of its periodic image, so its energy includes that contact."]}}}, "comparison": {"about": "These are calculated steps on ideal slabs, and no forecast of whether or where a film grows, even where the methods agree. A rule that we built on such steps called 22 of 50 published cases of selective deposition rightly (44%), where always saying “no selectivity” gets 25. What follows comes from the same states as the rates above. The precursor's uptake is how often an empty site gains it for at least a second. Where the bound molecule stays that long, every collision is assumed to count, less any that a calculated saddle before that state turns back. Otherwise it's the collisions times the chance of its likeliest reaction that leaves its central atom there. It has a range where a product can fall back or carry that atom off, or where the whole molecule, if it ignored its neighbours, would fill most sites but leaves within a second, as the further step that uses that state up takes a second or no time. Where r²SCAN+rVV10 has a by-product leave within that second, its calculated exit is the further step, and gives no range. By our own criterion the inhibitor stays where a lone molecule takes the layer's form within 100 s at 100 Pa, and then can't return to the gas within a second. A form that loses an H to a metal, or an acidic one to a bare metallic nitride's N or a metal's adsorbed O (whose hop to the metal is assumed), stays instead unless it's over 0.2 eV uphill in free energy, with that H adsorbed or gone as H₂ at 0.1 Pa, and always where we lack the H's energy. The layer is then taken to be complete, unless heat removes one of its molecules, or takes one over the top of a scission on a metal (other than a β hydrogen's), within a second, which may only thin it, and the precursor then has no rate. Nor has it where a form that wouldn't last crosses such a top, or loses one of two fragments other than H, sooner than it returns to the gas. Otherwise, where no form stays the surface is taken to be clean, though a few molecules may still break there, and where only another form does, whose layer wasn't calculated, the precursor has no rate. A layer is full by our own cut-off on what a further molecule gains, and a missing molecule's site is as it was before the inhibitor came. Further bonds, cross-links and reactions of a molecule's leftover ligands are left out, and only a few sorts of loss were searched. A form that has given off a by-product is assumed not to return, though on a hydroxylated oxide it might, by taking a neighbouring OH's proton.", "the_inhibitor's_fate": {"W(110)": {"note": "These leave out a possible way of decomposing, which wasn't searched.", "r²SCAN+rVV10": ["stays", "stays", "stays"], "rev-vdW-DF2": ["stays", "stays", "stays but may not fill its layer"], "optB88-vdW": ["stays", "stays", "stays"]}, "Si₃N₄": {"r²SCAN+rVV10": ["stays", "stays", "stays"], "rev-vdW-DF2": ["stays", "stays", "stays"], "optB88-vdW": ["stays", "stays", "stays"], "HSE06-D3(BJ)": ["stays", "stays", "stays"], "ωB97M-V": ["stays", "stays", "stays"]}}, "log10_of_the_precursor's_uptake_on_W(110)_over_that_on_Si₃N₄": {"without the inhibitor": {"r²SCAN+rVV10": [0.0, 0.0, 0.5], "rev-vdW-DF2": [0.1, 1.6, 2.9], "optB88-vdW": [0.0, 0.0, 0.2], "spread": [0.1, 1.6, 2.7]}}, "at_250_C": {"the inhibitor": "By r²SCAN+rVV10, on W(110) the inhibitor stays, and on Si₃N₄ it stays. On W(110) the layer may decompose far sooner than calculated, by a scission that wasn't searched. On Si₃N₄ H₂O removes a better-held molecule of the layer in very roughly 10^3 s (C₂H₃O₂* + H₂O → AcOH + OH*, -0.1 eV), which may only thin it, as it's crowded. What that leaves can differ from the calculated gap.", "without the inhibitor": "By r²SCAN+rVV10, on W(110) the precursor binds by 4.0 eV and stays, and is assumed to be taken up at every collision, which is an upper limit, as any barrier on its way in is left out. On Si₃N₄ the precursor is taken up by reacting (N–H* + Hf(OiPr)₄ → N–Hf(OiPr)₃* + iPrOH), at about 10^4 s⁻¹. Its calculated uptake is within tenfold on the two by r²SCAN+rVV10 and optB88-vdW, but at least tenfold faster on W(110) by rev-vdW-DF2. It's over 1 s⁻¹ on both by all 3 methods."}}}